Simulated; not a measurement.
{"step": "cyclo[CCCH2CH2CCCH2CH2]* → cyclo[CCCH2CH2CCCH2CH]* + H*", "face": "Ir(100)", "about": "Part of a network of reactions for the thermal atomic layer deposition of Ir on itself. The slab was cut from the crystal at rev-vdW-DF2's lattice (a = 3.859 Å), and is 7.7 Å thick, with its lowest 60% of atoms held. In rev-vdW-DF2 its surface energy is 22% above that of the lowest face that was tried, (111). In rev-vdW-DF2's tests of this slab with Cl, CO and an adatom, a finer k-mesh than the energies' moved an energy of adsorption by up to 0.009 eV (0.5%), a wider cell (where the site was the same) by 0.02 eV (0.9%), and more held layers by 0.06 eV (3.3%), where the percentages are of those energies' mean size. This face is as it was cut. A real clean Ir(100) takes on a denser, nearly hexagonal top layer, which many adsorbates undo, and which wasn't calculated.", "method": "Plane-wave PAW DFT in our DFT code. rev-vdW-DF2 made the structures and vibrations, from starts that learned potentials proposed, and r²SCAN+rVV10, optB88-vdW and RPBE are single points on those structures. optB88-vdW is close kin to rev-vdW-DF2, so their agreement shows little, and RPBE has no dispersion, so it binds large fragments too weakly. A star marks what is adsorbed. Each fragment is alone in its cell on a clean face, where a film that grows is crowded and rough. Energies are electronic, with no zero-point energy unless they say so. The slab is Ir80, with its lowest 48 atoms held, in a cell of 1.19 nm² by 25 Å, with a dipole correction. Its k-mesh is 2×2 shifted for structures and 3×3 shifted for energies, which are extrapolated from a Gaussian smearing of 0.2 eV. Each energy had a search for lower electronic states. rev-vdW-DF2's also tested for a magnet, and the other methods have spin only where it found one. Wavenumbers are with the slab held still, so by the reduced mass the stretch of a bond to one of its atoms is too low, by up to about half where that atom is much the lighter. Reactants and products are each at their lowest found, and apart, from runs that aren't among those timed here. Atoms count as bonded within 1.22 times the sum of their covalent radii plus 0.1 Å, and hollows of different stacking aren't told apart.", "search": "The learned potential PET-MAD began 18 scans and 40 guesses with the bonds half made, and refined the lowest, which it also tried at 24 other places. Another learned potential climbed from 32 copies of the lowest tops. DFT tried 2 of the lowest paths, and a lower one may exist. Moves between sites and conformers are taken to be faster than the step. One calculator jumped between all these structures, which is the likely cause of any warning on its trajectory's energy.", "known_errors": ["Against 15 barriers of small molecules on Ru, Rh, Ir and NiAl, derived from measurements (three are those of functionals that match molecular beams, one of them RPBE), the mean absolute error was 0.41 eV (46% of the mean size) in rev-vdW-DF2, 0.50 (55%) in r²SCAN+rVV10, 0.35 (39%) in optB88-vdW and 0.16 (18%) in RPBE. On average rev-vdW-DF2 put the 7 from the gas 0.56 eV (77%) too low, the 5 splittings on the surface 0.29 eV (31%) too low and the 3 recombinations 0.28 eV (22%) too high. In rev-vdW-DF2, 29 differences between them of over 0.2 eV (0.87 on average) were 58% off, and 86% had the right sign. So rev-vdW-DF2 missed our pass mark (0.2 eV and 25%, with differences under 50% off and 85% right in sign). RPBE met it. Trends between faces are barely tested. No measured case had a halogen, a precursor or a large ligand, or was on Mo or a silicide.", "A random 162 steps were searched again on PET-MAD alone, about three times as hard and from another seed. In rev-vdW-DF2 its top was over 0.1 eV lower (about 14% of a typical barrier) in 24, and that much higher in 11. Only 10 of the lower ones were converged saddles that lead to the products, and those were at most 0.5 eV lower.", "As a test of the program alone, VASP made r²SCAN+rVV10 single points on the same structures for 1099 steps of smaller fragments without spin. Its barriers differed from our DFT code's by a mean 0.004 eV (0.6% of their mean size), and by at most 0.03."], "outcome": "The top is a saddle that was converged on DFT's forces, with a negative curvature along its mode. DFT relaxations from its two sides gave the structures before and after it. Those could stop at 0.05 eV/Å, so either may be a shelf and no true minimum.", "top_above_the_reactants_eV": {"rev-vdW-DF2": 0.83, "r²SCAN+rVV10": 0.66, "optB88-vdW": 0.91, "RPBE": 0.88, "range": "0.25 eV, 30% of their mean size (0.25 eV without RPBE)"}, "reaction_energy_eV": {"rev-vdW-DF2": -0.18, "r²SCAN+rVV10": -0.3, "optB88-vdW": -0.1, "RPBE": -0.09, "range": "0.21 eV, 125% of their mean size (0.20 eV without RPBE)", "signs": "agree"}, "rates": {"about": "By transition-state theory, at kT/h over the highest in free energy of the top and the two sides, with no tunnelling, diffusion or count of equivalent paths. Where two fragments meet, a constant is per site, and is to be multiplied by both coverages. The adsorbate's atoms vibrate harmonically on a rigid slab, with imaginary modes and those under 50 cm⁻¹ raised to that, which understates the entropy of what is loosely bound.", "°C": [200, 300, 400], "forward": {"rev-vdW-DF2_zero_point_change_to_the_top_eV": -0.18, "rev-vdW-DF2_prefactor_over_the_top_at_300_°C_per_s": "9.6e+12", "log10_rate_constant_per_s": {"rev-vdW-DF2": [6.0, 7.3, 8.2], "r²SCAN+rVV10": [7.8, 8.8, 9.4], "optB88-vdW": [5.1, 6.6, 7.6], "RPBE": [5.4, 6.8, 7.8], "range": [2.7, 2.2, 1.8], "range_without_RPBE": [2.7, 2.2, 1.8]}}, "backward": {"rev-vdW-DF2_zero_point_change_to_the_top_eV": -0.04, "rev-vdW-DF2_prefactor_over_the_top_at_300_°C_per_s": "1.2e+13", "log10_rate_constant_per_s": {"rev-vdW-DF2": [2.7, 4.6, 5.9], "r²SCAN+rVV10": [3.2, 5.0, 6.2], "optB88-vdW": [2.7, 4.5, 5.9], "RPBE": [3.1, 4.9, 6.2], "range": [0.5, 0.5, 0.3], "range_without_RPBE": [0.5, 0.5, 0.3]}}}, "in_rev-vdW-DF2": {"apart": {"cyclo[CCCH2CH2CCCH2CH2]*": "C to 2 Ir (×4)", "cyclo[CCCH2CH2CCCH2CH]*": "C to 2 Ir (×4); C to 1 Ir", "H*": "H to 2 Ir"}, "along_the_path": {"before": {"eV_against_the_top_on_the_structures_mesh": -0.81, "parting_C3–H4_Å": 1.1, "bonded": "C to 2 Ir (×4)"}, "top": {"eV_against_the_top_on_the_structures_mesh": 0.0, "parting_C3–H4_Å": 1.55, "bonded": "C to 2 Ir (×4); C to 1 Ir; H to 2 Ir"}, "after": {"eV_against_the_top_on_the_structures_mesh": -0.57, "parting_C3–H4_Å": 2.62, "bonded": "C to 2 Ir (×4); C to 1 Ir; H to 2 Ir"}}, "at_the_top": {"bonds_to_the_slab_Å": {"C1–Ir(s)": [2.03, 2.23], "C2–Ir(s)": [2.01, 2.2], "C3–Ir(s)": [2.38], "H4–Ir(s)": [1.86, 1.94], "C9–Ir(s)": [2.04, 2.16], "C10–Ir(s)": [2.08, 2.16]}, "own_bonds_Å": {"C1–C2": 1.41, "C2–C3": 1.46, "C3–C6": 1.54, "C6–C9": 1.54, "C9–C10": 1.45, "C10–C11": 1.53, "C1–C14": 1.53, "C11–C14": 1.57}, "bader_charge_e": -0.61, "bader_charges_e": {"C1": -0.17, "C2": -0.26, "C3": -0.05, "C6": 0.05, "C9": -0.23, "C10": -0.22, "C11": 0.04, "C14": 0.05}, "work_function_eV": {"clean": 5.81, "with_it": 4.54}, "d_band_centre_of_the_bonded_atoms_when_clean_eV": -2.02, "largest_move_of_a_slab_atom_Å": 0.21, "wavenumbers_cm-1": "836i 157 185 194 206 288 301 335 378 388 412 476 517 585 601 667 690 736 785 827 855 882 912 933 972 993 1028 1050 1114 1160 1174 1185 1209 1253 1256 1278 1285 1381 1405 1421 1436 2902 2921 2934 2984 2992 3007 3027", "structure_Å": "C1 0.00 0.00 1.65; C2 -1.08 -0.91 1.56; C3 -1.47 -2.07 2.35; H4 -2.23 -3.03 1.38; H5 -2.24 -1.94 3.12; C6 -0.33 -3.05 2.70; H7 0.08 -2.69 3.66; H8 -0.71 -4.06 2.87; C9 0.77 -3.06 1.62; C10 1.85 -2.10 1.66; C11 1.99 -1.14 2.84; H12 2.01 -1.72 3.78; H13 2.96 -0.64 2.76; C14 0.87 -0.04 2.91; H15 1.33 0.94 3.06; H16 0.21 -0.23 3.77; Ir(s) 0.45 -1.54 0.11; Ir(s) 0.42 1.18 0.06; Ir(s) -2.38 -1.60 0.20; Ir(s) -2.32 -4.38 0.00; Ir(s) 0.45 -4.35 0.07; Ir(s) 3.15 -1.67 0.09"}}, "run_times": ["a search for a fragment's poses with the learned potential PET-MAD (96 atoms): 525 s on 16 vCPUs (AMD EPYC).", "a search for a step's saddles with the learned potential PET-MAD (96 atoms): 463 s on 16 vCPUs (Intel Xeon).", "rev-vdW-DF2 search for a saddle and its ends in our DFT code, with the learned potential PET-MAD choosing the steps (96 atoms): 1,501 s on 16 vCPUs (Intel Xeon).", "rev-vdW-DF2 relaxation of a slab in our DFT code (80 atoms): 58 s on 16 vCPUs (Intel Xeon).", "rev-vdW-DF2 single point on a slab in our DFT code, with a search for lower electronic states, 3 runs (80 to 96 atoms): 29 to 641 s each on 16 vCPUs (AMD EPYC, Intel Xeon).", "r²SCAN+rVV10 single point on a slab in our DFT code, with a search for lower electronic states, 2 runs (80 to 96 atoms): 193 to 342 s each on 16 vCPUs (AMD EPYC).", "optB88-vdW single point on a slab in our DFT code, with a search for lower electronic states, 2 runs (80 to 96 atoms): 49 to 221 s each on 16 vCPUs (AMD EPYC, Intel Xeon).", "RPBE single point on a slab in our DFT code, with a search for lower electronic states, 2 runs (80 to 96 atoms): 56 to 121 s each on 16 vCPUs (AMD EPYC).", "searches for saddles and their ends with a learned potential, and not DFT (96 atoms): 23 s on one shared H100.", "rev-vdW-DF2 force constants of an adsorbate by finite differences in our DFT code, 3 runs (96 atoms): 593 to 968 s each on 16 vCPUs (AMD EPYC, Intel Xeon)."]}